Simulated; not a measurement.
{"series": "Films of Li2IrIn (space group F-43m) with diffuse faces", "what_changes": "the face and the current's direction", "about": "These values are gathered from the members' own records, and the series may have further members that aren't given here. A pair of members is compared in the methods that have both. The methods disagree on it if two put it in opposite orders, each by more than any stated margin, and it's otherwise too close to tell if one is within that margin. Signs are counted likewise. A percentage is null where the mean size is within the margin. Agreement between methods doesn't show that they're right.", "quantities": [{"quantity": "the resistivity at 10 nm and 295 K, in µΩ cm", "methods_and_checks": ["Plane-wave PAW DFT, on perfect crystals, each at its functional's own 0 K lattice. Each film or square line is a flawless single crystal at 295 K, with the bulk's bands, and with walls that are assumed to scatter every electron diffusely. Grain boundaries, liners, surface states and confinement are left out, so the narrowest widths only show that model's limit. It's solved in the relaxation-time approximation, in which each state takes the transport time of the nearest patch of the Fermi surface in the bulk's full Boltzmann solution for scattering by phonons. A mean is over 192 evenly spread orientations, as for long grains in series. This model passed its lab check on elemental metals' films. With diffuse faces the main method differed from 16 measured rises in resistivity of thin single-crystal films, of 6 elemental metals and nearly all from one laboratory, by 39% on average (12 too low), where our limit for passing is 50%, and gave about half of the one magnet's. It differed from 12 less certain values by a factor of 1.5 on average. An earlier study of this model missed a stricter limit on more films. Lines are unchecked. No compound has a firm check. The indices count a conventional cell whose a, b and c are 6.26, 6.26 and 6.26 Å."], "members": [{"member": "(001), with the current along [110]", "r²SCAN": 14.3, "PBEsol": 13.8, "RPBE": 15.6, "r²SCAN with spin–orbit coupling": 15.9}, {"member": "(001), with the current at right angles to [110]", "r²SCAN": 14.3, "PBEsol": 13.8, "RPBE": 15.6, "r²SCAN with spin–orbit coupling": 15.9}, {"member": "(110), with the current along [1-10]", "r²SCAN": 11.3, "PBEsol": 11.0, "RPBE": 12.5, "r²SCAN with spin–orbit coupling": 13.1}, {"member": "(110), with the current at right angles to [1-10]", "r²SCAN": 13.6, "PBEsol": 13.3, "RPBE": 14.8, "r²SCAN with spin–orbit coupling": 15.3}, {"member": "(111), with the current along [10-1]", "r²SCAN": 12.6, "PBEsol": 12.2, "RPBE": 13.9, "r²SCAN with spin–orbit coupling": 14.3}, {"member": "(111), with the current at right angles to [10-1]", "r²SCAN": 12.6, "PBEsol": 12.2, "RPBE": 13.9, "r²SCAN with spin–orbit coupling": 14.3}], "agreement": {"margin": 0.1, "all methods": {"on_each_member's_sign": {"agree": 6, "disagree": 0}, "on_each_pair's_order": {"agree": 13, "disagree": 0, "too_close_to_tell": 2}}, "PBEsol against r²SCAN": {"on_each_member's_sign": {"agree": 6, "disagree": 0}, "on_each_pair's_order": {"agree": 13, "disagree": 0, "too_close_to_tell": 2}, "mean_difference": -0.4, "mean_absolute_difference_as_percent_of_the_mean_size": 3.0, "mean_absolute_difference_in_changes_between_members_as_percent_of_their_mean_size": 7.6}, "RPBE against r²SCAN": {"on_each_member's_sign": {"agree": 6, "disagree": 0}, "on_each_pair's_order": {"agree": 13, "disagree": 0, "too_close_to_tell": 2}, "mean_difference": 1.27, "mean_absolute_difference_as_percent_of_the_mean_size": 9.7, "mean_absolute_difference_in_changes_between_members_as_percent_of_their_mean_size": 3.8}, "r²SCAN with spin–orbit coupling against r²SCAN": {"on_each_member's_sign": {"agree": 6, "disagree": 0}, "on_each_pair's_order": {"agree": 13, "disagree": 0, "too_close_to_tell": 2}, "mean_difference": 1.68, "mean_absolute_difference_as_percent_of_the_mean_size": 12.8, "mean_absolute_difference_in_changes_between_members_as_percent_of_their_mean_size": 6.2}}}]}